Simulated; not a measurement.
{"formula": "MgCo4Si6", "space_group": "I-42m", "property": "Bader charges", "method": {"name": "r²SCAN, with Bader's analysis of the density", "program": "our DFT code", "known_error": "In our tests on over 100 crystals, our DFT code's and VASP's mean charges of an element differed by 0.01 e in the median, and by about 0.3 e at most, in perchlorates, where our DFT code's match a calculation with all the electrons."}, "notes": ["A Bader charge is not an oxidation state: in a salt it's usually smaller, and in an alloy it also counts how the atoms share the space.", "Our own script averages the atoms' charges, and gives any maximum of the density on a bond between two like atoms of a non-metal or metalloid to those atoms.", "Electrons between the atoms, as in an electride, count as an atom's unless the density has a maximum there.", "The remaining notes are on the crystal's structure and ground state.", "r²SCAN puts the magnetic metals Cr, Fe and Co too low in energy beside many of their compounds, so one that has been made can seem unstable, most of all where that element is among its competing phases."], "structure": {"cell": {"a": 5.88, "c": 8.314}, "sites": [["Mg", "2a", 0, 0, 0], ["Co", "8i", 0.1817, 0.1817, 0.419], ["Si", "4c", 0, 0.5, 0], ["Si", "8i", 0.1675, 0.1675, 0.7022]], "relaxed_in": "r²SCAN", "starting_structure": "a calculated one from the Alexandria database"}, "values": {"mean_charges_e": {"Mg": 1.64, "Co": -1.0, "Si": 0.39}, "mean_basin_volumes_Å3": {"Mg": 5.6, "Co": 13.8, "Si": 13.8}}, "ground_state": {"method": "r²SCAN", "program": "our DFT code", "energy_above_hull_meV_per_atom": 81, "magnetic_order": "none"}, "run_times": {"this_property": ["Our DFT code, r²SCAN single point with Bader charges (11 atoms, 600 k-points): 82 s on 4 vCPUs (Intel Xeon)."]}}